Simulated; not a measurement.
{"formula": "BaRhIrZn", "space_group": "R3m", "property": "magnetic ground state among collinear orders", "method": {"name": "r²SCAN", "program": "dft", "known_error": "On metals with no moment on V to Ni or in an f shell in our tests, it told rightly whether a magnet has a net moment or is an antiferromagnet in 4 of 7, gave moments to 7 of 18 that have no magnetic order, and made weak magnets' moments several times too large. Its competing phases and elements may have used any of our builds. Put on one zero, their energies agreed within 0.13 meV per atom in nine of ten, but about one magnetic run in fifty ended in another state."}, "notes": ["The moments are spins alone, and a site's is that within a sphere whose radius is about 0.4 of its atom's shortest bond.", "The values with spin–orbit coupling rest on a further run, with no atom moved and the spins started along c. All the others leave it out.", "The magnetic orders were compared without spin–orbit coupling, which is strong on Rh, and can change which is lowest."], "caution": "Some of these results are doubtful; see the notes after them.", "values": {"magnetic_order": "ferromagnetic", "kind_of_order_is_decided_in_this_method": false, "net_moment_μB_per_formula_unit": 0.53, "magnetisation_T": 0.066, "site_moments_μB": {"Rh": 0.33, "Ir": 0.26}, "spin_polarisation_at_fermi_level_percent": -71, "with_spin_orbit": {"sizes_of_spin_moments_μB": {"Rh": 0.3, "Ir": 0.23}, "net_spin_moment_μB_per_formula_unit": 0.48}, "without_it_on_the_same_k_points": {"sizes_of_spin_moments_μB": {"Rh": 0.31, "Ir": 0.24}, "net_spin_moment_μB_per_formula_unit": 0.49}, "list_of_orders": [{"order": "parallel spins", "energy_meV_per_magnetic_atom": 0}, {"order": "spins opposed in all of the Ir–Rh pairs at 5.40 Å", "energy_meV_per_magnetic_atom": 0.3}, {"order": "no moments", "energy_meV_per_magnetic_atom": 5.2}]}, "structure": {"cell": {"a": 4.403, "c": 16.685}, "sites": [["Ba", "3a", 0, 0, 0], ["Rh", "3a", 0, 0, 0.1843], ["Ir", "3a", 0, 0, 0.5086], ["Zn", "3a", 0, 0, 0.8153]], "relaxed_in": "r²SCAN", "starting_structure": "a calculated one from the Alexandria database"}, "ground_state": {"method": "r²SCAN", "program": "dft", "energy_above_hull_meV_per_atom": 86}, "notes_on_the_results": {"notes": ["By their coarse meshes of k-points, the list's energies can be several meV off.", "The polarisation is averaged over about 0.1 eV, and is negative since it favours the minority spin.", "The magnetic order is undecided, since the lowest states are too close to rank with confidence. One of them has opposed spins and no net moment, and the values are for another. DFT often gives a metal weak moments that the real one lacks, so this one's may not be real.", "This is the lowest state found from nine collinear starts. The list's distances and energies, per Rh or Ir atom, are from rougher runs with fewer k-points, on the structure relaxed from parallel spins. With the full k-points, and relaxed only where that promised a gain, the best other state lies 0.3 meV per Rh or Ir atom higher."]}}